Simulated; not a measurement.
{"formula": "CdZnS2", "space_group": "P-4m2", "property": "Bader charges", "method": {"name": "r²SCAN, with Bader's analysis of the density", "program": "our DFT code", "known_error": "In our tests on over 100 crystals, our DFT code's and VASP's mean charges of an element differed by 0.01 e in the median, and by about 0.3 e at most, in perchlorates, where our DFT code's match a calculation with all the electrons."}, "notes": ["A Bader charge is not an oxidation state: in a salt it's usually smaller, and in an alloy it also counts how the atoms share the space.", "Our own script averages the atoms' charges, and gives any maximum of the density on a bond between two like atoms of a non-metal or metalloid to those atoms.", "The remaining notes are on the crystal's structure and ground state.", "The gap in r²SCAN is typically 20 to 30% too narrow, by our tests."], "values": {"mean_charges_e": {"Cd": 0.93, "Zn": 0.97, "S": -0.95}, "mean_basin_volumes_Å3": {"Cd": 20.1, "Zn": 13.6, "S": 27.8}}, "structure": {"cell": {"a": 3.955, "c": 5.705}, "sites": [["Cd", "1a", 0, 0, 0], ["Zn", "1c", 0.5, 0.5, 0.5], ["S", "2g", 0, 0.5, 0.276]], "relaxed_in": "r²SCAN", "starting_structure": "a calculated one from the Materials Project"}, "ground_state": {"method": "r²SCAN", "program": "our DFT code", "energy_above_hull_meV_per_atom": 20, "magnetic_order": "none"}, "notes_on_the_results": {"notes": ["The remaining notes are on the crystal's structure and ground state.", "Another structure of this formula, one built by analogy in space group I-42d, lies 12 meV per atom below the crystal."]}, "run_times": {"this_property": ["Our DFT code, r²SCAN single point with Bader charges (4 atoms, 400 k-points): 8 s on 4 vCPUs (AMD EPYC)."]}}